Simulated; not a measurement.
{"formula": "LaCu9Zn2", "space_group": "I4_1/amd", "property": "electric field gradients and quadrupole couplings", "method": {"name": "r²SCAN", "program": "dft", "known_error": "In our tests on 74 crystals, 83 quadrupole couplings of various elements lay typically 10% from the measured ones, and within 25% four times in five, though small ones can be far off."}, "notes": ["The gradients are for atoms at rest. Vzz is the tensor's principal value of largest size. A coupling is the size of eQVzz/h, for the isotope's tabulated quadrupole moment Q (Stone, IAEA, INDC(NDS)-0833, 2021). A site's number counts its element's sites in the structure's order."], "caution": "Some of these results are doubtful; see the notes after them.", "values": {"sites": {"La": {"Vzz_1e21_V_per_m2": 0.84, "asymmetry": 0.0, "isotope": "139La", "quadrupole_coupling_size_MHz": 4.19, "highest_NQR_line_MHz": 0.897}, "Cu1": {"Vzz_1e21_V_per_m2": 1.64, "asymmetry": 0.0, "Vzz_axis": "along c", "isotope": "63Cu", "quadrupole_coupling_size_MHz": 8.72, "highest_NQR_line_MHz": 4.36}, "Cu2": {"Vzz_1e21_V_per_m2": -1.64, "asymmetry": 0.84, "Vzz_axis": "at 30° to its shortest bond (to Zn)", "isotope": "63Cu", "quadrupole_coupling_size_MHz": 8.74, "highest_NQR_line_MHz": 4.85}, "Zn": {"Vzz_1e21_V_per_m2": -2.39, "asymmetry": 0.53, "isotope": "67Zn", "quadrupole_coupling_size_MHz": 7.05, "highest_NQR_line_MHz": 2.02}}}, "structure": {"origin_choice": 2, "cell": {"a": 10.072, "c": 6.615}, "sites": [["La", "4a", 0, 0.75, 0.125], ["Cu", "4b", 0, 0.25, 0.375], ["Cu", "32i", 0.1239, 0.0411, 0.1852], ["Zn", "8d", 0, 0, 0.5]], "relaxed_in": "r²SCAN", "starting_structure": "a calculated one from the Alexandria database"}, "ground_state": {"method": "r²SCAN", "program": "dft", "energy_above_hull_meV_per_atom": 23, "magnetic_order": "none"}, "notes_on_the_results": {"notes": ["At Cu2, a coarser mesh of k-points changes the gradient by 6%.", "By Löwdin's projections, Cu1's d orbitals hold 9.80 electrons, and dxy + dx²−y² − (dxz + dyz)/2 − dz² is 0.00, with z along the axis of Vzz; Cu2's d orbitals hold 9.79 electrons, and dxy + dx²−y² − (dxz + dyz)/2 − dz² is +0.01, with z along the axis of Vzz. These counts move charge from anions to cations, so they compare only between sites with like neighbours, and to about 0.03 electron. A positive imbalance makes Vzz more positive, but uneven p orbitals, which aren't counted, often outweigh it.", "At La and Zn, a coarser mesh of k-points may change the gradient by up to a quarter, or by 0.04 × 10²¹ V/m² where it is small.", "Where the asymmetry is near 1, Vzz's sign and axis say little.", "The remaining notes are on the crystal's structure and ground state.", "Learned potentials relaxed some other structures of this formula and put them higher, and DFT didn't calculate them, so one may still be lower."]}, "run_times": {"this_property": ["r²SCAN single point with electric field gradients, 2 runs (24 atoms): 20 s (640 k-points) and 38 s (256 k-points) on 16 vCPUs.", "r²SCAN single point (24 atoms, 256 k-points): 38 s on 16 vCPUs (Intel Xeon).", "Together these used 26 vCPU-minutes."]}}